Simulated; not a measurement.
{"formula": "K3HoSi2O7", "space_group": "P6_3/mcm", "property": "orbital make-up of the electronic states", "method": {"name": "r²SCAN, with Löwdin's projections of the states", "program": "our DFT code", "known_error": "In our tests on 61 crystals, our DFT code and VASP agreed within 0.05 eV on a centre and 1 point on a share nine times in ten, but another choice of orbitals often changes a share by 10 to 60% of itself, and typically moves a centre by 0.1 eV, or by 0.3 for an early metal's d and 0.7 for a metal's p."}, "notes": ["Our DFT code projects the states on free atoms' orbitals, made orthogonal by Löwdin's method, and our own script averages over energy, so counts and shares are approximate.", "A shell's centre is the mean energy of the middle 80% of its filled states, over all its element's atoms, and its marks are the means around their 10% and 90% points. Its count includes its share of the bonds, so a formally empty shell has one too.", "What a shell has below the lowest energy that is counted, as in the 2s bands of N, O and F, is left out, so its count can be short.", "Energies are from the valence-band top, and states are counted down to −12 eV, or −17 for K 3p. A shell may have gaps between its marks, so its centre is a mean and needn't be a level. Weight in a distant band can pull a mark far out, and the centre too.", "The shares of the highest filled and the lowest empty state are means over any states that are degenerate with them. Those within 0.3 eV can differ, since a flatter band nearby can outweigh that state.", "The d shell of Ho is wide enough to take in part of the neighbours' states, so its weight in the filled states can be too high.", "The remaining notes are on the crystal's structure and ground state.", "Ho is calculated as trivalent, with its 4f electrons held in the core, so their moment and levels are left out. Its PAW file is pslibrary's, regenerated with an added f projector that was set by agreement with VASP.", "The gap in r²SCAN is usually too narrow, but the 4f levels that are left out, above all Pr's and Tb's, can really lie inside a wide gap, and make the real one narrower still."], "caution": "Some of these results are doubtful; see the notes after them.", "structure": {"cell": {"a": 9.828, "c": 14.315}, "sites": [["K", "2b", 0, 0, 0], ["K", "4c", "1/3", "2/3", 0.25], ["K", "12k", 0.3319, 0, 0.0905], ["Ho", "2a", 0, 0, 0.25], ["Ho", "4d", "1/3", "2/3", 0], ["Si", "12k", 0.3419, 0, 0.6428], ["O", "6g", 0.5914, 0, 0.25], ["O", "12k", 0.1771, 0, 0.648], ["O", "24l", 0.1558, 0.4777, 0.5914]], "relaxed_in": "r²SCAN", "starting_structure": "a measured one from the Crystallography Open Database"}, "values": {"filled_shells": {"K 3p": {"electrons_per_atom": 6.0, "centre_eV": -12.0, "lower_mark_eV": -12.2, "upper_mark_eV": -11.9}, "Ho 5d": {"electrons_per_atom": 1.3, "centre_eV": -2.74, "lower_mark_eV": -4.9, "upper_mark_eV": -1.0}, "Si 3p": {"electrons_per_atom": 0.9, "centre_eV": -3.7, "lower_mark_eV": -5.6, "upper_mark_eV": -1.8}, "O 2p": {"electrons_per_atom": 5.2, "centre_eV": -2.13, "lower_mark_eV": -4.8, "upper_mark_eV": -0.5}}, "shares_within_0.3_eV_of_the_valence_band_top_percent": {"O 2p": 98, "the rest": 1}, "shares_within_0.3_eV_of_the_conduction_band_bottom_percent": {"Ho 5d": 5, "O 2p": 3, "Si 3p": 1, "the rest": 91}, "shares_of_the_highest_filled_state_percent": {"O 2p": 99, "the rest": 1}, "shares_of_the_lowest_empty_state_percent": {"Ho 5d": 4, "O 2p": 1, "Si 3p": 1, "the rest": 94}}, "ground_state": {"method": "r²SCAN", "program": "our DFT code", "energy_above_hull_meV_per_atom": 0, "magnetic_order_without_4f_moments": "none"}, "notes_on_the_results": {"notes": ["The highest energy at which K 3p holds most of the states is −11.77 eV, and the next band begins 4.45 eV above that.", "The rest of the states lies in shells that aren't named, such as most elements' outer s, or in no orbital, as between the atoms. At the conduction-band bottom it is so large that the named shells are a poor description. Most metals' empty p shells aren't projected on, so their neighbours' counts and shares take in part of that weight."]}, "run_times": {"this_property": ["Our DFT code, r²SCAN single point with density of states (78 atoms, 3×3×3 k-mesh, 196-point k-mesh for the density of states): 2.8 min on 16 vCPUs (AMD EPYC)."]}}